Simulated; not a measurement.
{"formula": "Mn3InC", "space_group": "Pm-3m", "property": "surface energy and work function", "of": {"face": "(1 1 0)", "terminations": ["MnInC, with 2 Mn at 1.46 Å beneath it as cut", "2 Mn, with MnInC at 1.46 Å beneath it as cut"]}, "method": {"name": "r²SCAN on a slab", "program": "dft", "known_error": "In our r²SCAN tests on four faces of Fe and Ni, work functions were 0.25 to 1.0 eV too low, and Fe's mean surface energy matched measurement; other magnets' are untested."}, "notes": ["The slab was started in the crystal's magnetic order, and no other was tried at the face.", "The surface stress is rough: in our test on one face of a metal, it went from 0.8 to 1.9 N/m with the mesh and the thickness.", "The moments are sizes, for each element's outermost atoms, however deep those lie. Each is within a sphere whose radius is about 0.4 of its atom's shortest bond, so a change in that bond at the face changes the value by that alone.", "The cut breaks 25.7 Mn–In (2.86 to 2.92 Å), 25.7 Mn–Mn (2.87 to 2.91 Å) and 8.6 Mn–C (2.06 Å) bonds per nm², for the two new faces together.", "The slab's two sides differ, so its energy and stress are their means, and any pair of numbers is in the order of the terminations.", "The slab is bare and stoichiometric. A learned potential (PET-OMat) chose its cut and starting positions, from which r²SCAN relaxed it, with its middle held. A reconstruction may have been missed, and no other thickness was tried.", "The remaining notes are on the crystal's structure and ground state.", "r²SCAN can give a metal moments that are too large, or that the real one lacks, and can choose the wrong order.", "r²SCAN's large moments on Mn made several metals' volumes over 5% too large in our tests."], "caution": "The crystal's structure or ground state is in some doubt; see the notes after the results.", "values": {"mean_surface_energy_J_per_m2": 1.81, "work_function_eV": [4.39, 3.65], "mean_tensile_surface_stress_averaged_over_directions_N_per_m": 1.3, "outer_atoms_move_out_from_slab_middle_A": [{"Mn": 0.05, "In": 0.05, "C": -0.12}, {"Mn": -0.03}], "moment_within_spheres_of_topmost_atoms_μB": [{"Mn": 3.15}, {"Mn": 3.58}], "their_moment_within_spheres_in_the_crystal_μB": [{"Mn": 2.91}, {"Mn": 3.19}]}, "structure": {"cell": {"a": 4.085}, "sites": [["Mn", "3c", 0, 0.5, 0.5], ["In", "1a", 0, 0, 0], ["C", "1b", 0.5, 0.5, 0.5]], "relaxed_in": "r²SCAN", "starting_structure": "a calculated one from the Materials Project", "slab": {"atoms": 40, "thickness_A": 11.7, "surface_cell": {"a": 5.83, "b": 8.02, "gamma": 90.0}}}, "ground_state": {"method": "r²SCAN", "program": "dft", "energy_above_hull_meV_per_atom": 0, "magnetic_order": "antiferromagnetic", "kind_of_order_is_decided_in_this_method": false}, "notes_on_the_results": {"notes": ["Another cut of this face gives 1.67 J/m².", "The remaining notes are on the crystal's structure and ground state.", "The magnetic order is undecided, since the lowest states are too close to rank with confidence.", "In its magnetic order, a distortion strains the crystal by up to 1.9% and shifts atoms by up to 0.02 Å, which is averaged out in the structure that is given."]}, "run_times": {"this_property": ["The learned potential PET-OMat, first guess at the structure, which DFT may not use (10 atoms): 6 s on 4 vCPUs (Intel Xeon).", "The learned potential PET-OMat, screening and relaxations of candidate slabs, 3 runs (at most 96 atoms): from 33 s (1 face) to 2.3 min (7 faces) on 16 vCPUs (AMD EPYC), summing to 3.7 min.", "r²SCAN relaxation in a fixed cell, 6 runs (spin-polarised, cell with vacuum): from 36 s (20 atoms, 81 k-points, 5 steps) to 4.5 min (50 atoms, 28 k-points, 6 steps) on 16 vCPUs (Intel Xeon), summing to 13 min.", "r²SCAN single point, 9 runs (spin-polarised): from 21 s (10 atoms, 1,764 k-points) to 5.5 min (50 atoms, 60 k-points, cell with vacuum) on 16 vCPUs, summing to 16 min.", "Together these used 8.7 vCPU-hours.", "These runs were for 6 cuts of its faces together."]}}